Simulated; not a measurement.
{"subject": "A step of wet etching: the Si–Ge bond of Si(OH)₃–GeH₃, attacked in water by H₂O₂ with HCl, as an oxidant, with 3 further water molecules", "context": "The cluster is a free molecule that stands for one site of SiGe, with no lattice to hold it. The etchant is met in the SC-2 clean. Clusters and etchants are crossed systematically, so this needn't be a workable etch, and one step's rate isn't a film's etch rate.", "cluster_smiles": "O[Si:1](O)(O)[GeH3:2]", "etchant_smiles": "[OH:3][OH:4].Cl", "numbered_atoms": "1 is the centre, 2 leaves it, and 3 or an atom like it attacks, and parts from 4. Protons on N, O, S and halogens are free to move, so the names are of the starting forms.", "total_charge": 0, "method": {"search": "A learned potential (OrbMol-v2), with a correction for the solvent that we fitted to DFT, searched at random for the complexes, intermediates and saddles, with protons passing directly or by way of the other molecules. It kept only paths on which the named etchant breaks the named bond, though a water may bind the centre too, and which leave the cluster's other bonds whole. So an attack by another of the molecules, on another bond or on a capping group may be faster. Most of that search ran on a quicker network that we taught to copy the potential, which then refined the lowest. All structures are closed shells, so no path by way of radicals, or of the solid's own electrons and holes, was searched.", "structures_and_vibrations": "B3LYP-D4 in PySCF, in a C-PCM continuum of water with SMD's radii (but at least 2 Å for metals), then converged the lowest candidates, followed each saddle downhill to both its ends by relaxations in short steps, and gave the vibrations, by differences of its forces. Its basis is def2-SVP on H to F, and def2-TZVP on heavier atoms without the main groups' f functions, with diffuse functions on N, chalcogens and halogens. Every structure, vibration and energy here is from DFT or beyond. ", "energies": "Final energies are single points by PySCF, in the def2-TZVPD basis with density fitting, in SMD's continuum of water at 25 °C, with SMD18's radii for Br and I and at least 2 Å for each metal. Elements past Kr have def2's scalar-relativistic core potentials, and there is no other relativity, no spin–orbit coupling and no counterpoise correction. The second continuum is C-PCM, with 1.2 times the van der Waals radii (1.32 Å for H, and at least 2.4 Å for metals) and no surface tensions. The values in a vacuum are on the same structures. There most ions with two or more negative charges don't bind their last electrons, which only the basis holds in. CCSD(T) is a composite estimate of its basis limit in a vacuum, with ωB97M-V's solvation energy added: Hartree–Fock in quadruple zeta, MP2's correlation extrapolated from triple and quadruple zeta (both by PySCF), and Psi4's DLPNO-CCSD(T) less its local MP2 in triple zeta, with its normal cut-offs, but for a tight one on pairs and looser ones on triples. The bases are jun-cc-pV(n+d)Z for H, B to F and Al to Cl, cc-pwCVnZ for the d block, and aug-cc-pwCVnZ less its highest diffuse shell for the heavier p block, with core potentials from Cu on. The d block's outer cores and the heavier p block's d shells are correlated, and other cores are frozen. On 14 small reactions of ours, the local approximation was 0.014 eV (0.6% of their mean size) from canonical CCSD(T) on average, and at most 0.04 eV (3%), and bound every complex a little too weakly.", "charges_and_bond_orders": "Charges, Wiberg's bond orders (both in intrinsic atomic orbitals) and frontier levels are ωB97M-V's in SMD. Atoms are numbered by their lines in that point's own structure, and angles are in degrees.", "free_energies": "A free energy adds to each method's energy the zero-point and thermal terms of a rigid rotor and harmonic oscillator, with Grimme's free-rotor entropy for soft modes, at 1 mol/L. Each state is the lowest arrangement that was found for it, with no symmetry number or entropy of conformers, so values are for one bond. Changes of conformer and of hydrogen bonds, the moves of protons away from an intermediate's centre or within the reactants' and products' complexes, and a metal's uptake of water are all taken to be fast.", "barriers_and_rates": "The barrier is the largest rise in free energy along the path, from the separate reactants, their complex, or any intermediate that is reached before that rise's top. B3LYP-D4, with estimated thermal terms, judges which minima off the path are so reached. But where such a minimum seemed deep enough to raise the barrier, and its way in lay within about 30 kJ/mol of that top, ωB97M-V at 25 °C settles it for all methods. Every method's barrier is along the path that is lowest by ωB97M-V, which needn't be its own lowest. Rates are Eyring's, with no tunnelling or recrossing. The continuum is that of pure water at 25 °C at every temperature, which is a rough stand-in for a hot or concentrated bath, and its own entropy is counted in the energy. Bringing molecules together costs a gas's entropy here, so a barrier from the separate reactants probably grows too fast with temperature, by roughly 15 kJ/mol in 100 K, and these rates give no reliable activation energy."}, "known_errors": "These calculations missed their check against measurements, in every method. On 31 measured rates of molecules in water, ωB97M-V's barriers are 13 kJ/mol (17%) off on average, which is over a hundredfold in rate. It orders 49 of 53 clearly different pairs of molecules' rates rightly, but its differences are about as far off as the measured ones are large. Against 19 etch rates of Si, Ge and their compounds, each taken as one site's barrier, it's 27 kJ/mol (30%) off, and orders only 16 of 21 clear pairs rightly, so it doesn't predict selectivities. Its 22 activation energies are 30 kJ/mol (51%) too low on average. No molecule tested an oxidation, fluoride's attack on Si, or any bond of Si or Ge but Si–O, and nothing tested HfO₂, ZrO₂, a low-k film or any III–V compound but AlN. For bonds of Ge, ωB97M-V rightly makes SiGe slower than Si in TMAH, but with a barrier 40 kJ/mol (46%) too high. That of Ge in H₂O₂ is 57 (83%) too high, which wrongly makes it slower than Si there, though it really etches far faster. In our oxidations by peroxides, ωB97M-V is on average 14 kJ/mol (about 12% of the barrier) above CCSD(T) at 100 highest saddles whose O–O is over 1.7 Å, by up to 49, but on average level with it at 292 shorter ones. So a barrier with a long O–O is probably too high, and its choice between two mechanisms with unlike O–O lengths is unreliable. The products' complex is the lowest oxidised form that was found, which may lie further steps beyond the last saddle. In our own tests, three new searches in place of the one, with an earlier and less thorough way of following them up, moved 102 barriers by 4 kJ/mol (6%) on average, 13 of them by over 10, and by at most 26. Converging and vibrating the structures again in a triple-zeta basis on every atom moved 21 smaller cases' barriers by 1.2 kJ/mol (1.4%) on average, and by at most 4. The forces leave out the grid's response. Adding it, on a finer grid, moved 34 structures' free energies by 0.3 kJ/mol on average (0.4% of a typical barrier), and by at most 3.", "separate_reactants": {"about": "The zero of every level is the cluster alone at 1 mol/L, and the etchant together with its waters at 1 mol/L, each in the continuum. That leaves out the coming together of Cl⁻, H₃O⁺ and H₂O₂ from a dilute bath, whose free energy is +42 kJ/mol by ωB97M-V at 1 mol/L, from three waters round each.", "cluster": {"centre": "Si2", "centre's_charge": 1.61, "centre's_neighbours": [{"atoms": "Si2–Ge5", "group": "GeH₃, which leaves", "length_ang": 2.386, "bond_order": 0.88, "charge": 0.12}, {"atoms": "Si2–O1", "group": "OH", "length_ang": 1.647, "bond_order": 0.74, "charge": -0.92, "hydrogen_bonds_accepted": 0, "angle_from_the_leaving_atom": 112}, {"atoms": "Si2–O3", "group": "OH", "length_ang": 1.647, "bond_order": 0.74, "charge": -0.92, "hydrogen_bonds_accepted": 0, "angle_from_the_leaving_atom": 112}, {"atoms": "Si2–O4", "group": "OH", "length_ang": 1.647, "bond_order": 0.74, "charge": -0.92, "hydrogen_bonds_accepted": 0, "angle_from_the_leaving_atom": 112}], "highest_filled_eV": -9.786, "lowest_empty_eV": 0.733}, "etchant_with_its_waters": {"molecules": "H₂O₂ + Cl⁻ + H₃O⁺ + 2 H₂O", "highest_filled_eV": -9.955}}, "mechanism": "oxidation in several steps", "lowest_path_found": [{"point": "the reactants' complex", "molecules": "GeSiH₆O₃ + H₂O₂ + Cl⁻ + H₃O⁺ + 2 H₂O", "free_energy_at_25_C_kJ_per_mol": {"ωB97M-V": 12.8, "PBE0-D3(BJ)": 8.9, "r²SCAN-D4": 9.9, "LC-ωPBE-D3(BJ)": 14.0, "ωB97M-V in C-PCM": 11.8}, "energy_without_thermal_terms_by_ωB97M-V_kJ_per_mol": -50.4, "centre": "Si2", "centre's_charge": 1.54, "centre's_neighbours": [{"atoms": "Si2–Ge5", "group": "GeH₃, which leaves", "length_ang": 2.375, "bond_order": 0.92, "charge": 0.17}, {"atoms": "Si2–O1", "group": "OH", "length_ang": 1.643, "bond_order": 0.78, "charge": -0.92, "hydrogen_bonds_accepted": 0, "angle_from_the_leaving_atom": 108}, {"atoms": "Si2–O3", "group": "OH", "length_ang": 1.642, "bond_order": 0.78, "charge": -0.92, "hydrogen_bonds_accepted": 0, "angle_from_the_leaving_atom": 108}, {"atoms": "Si2–O4", "group": "OH", "length_ang": 1.67, "bond_order": 0.68, "charge": -0.88, "hydrogen_bonds_accepted": 1, "angle_from_the_leaving_atom": 113}]}, {"point": "saddle 1", "what": "Between the two ends of its descents, Si2–O7 forms, H13 moves from O9 to O3 and H19 moves from O7 to O10.", "unstable_mode_per_cm": "410i", "that_mode_mostly_changes": ["O7–H19", "O10–H19"], "free_energy_at_25_C_kJ_per_mol": {"ωB97M-V": 57.5, "PBE0-D3(BJ)": 58.7, "r²SCAN-D4": 50.9, "LC-ωPBE-D3(BJ)": 57.9, "ωB97M-V in C-PCM": 58.7}, "energy_without_thermal_terms_by_ωB97M-V_kJ_per_mol": 3.4, "centre": "Si2", "centre's_charge": 1.53, "centre's_neighbours": [{"atoms": "Si2–Ge5", "group": "GeH₃, which leaves", "length_ang": 2.401, "bond_order": 0.87, "charge": 0.14}, {"atoms": "Si2–O1", "group": "OH", "length_ang": 1.655, "bond_order": 0.75, "charge": -0.91, "hydrogen_bonds_accepted": 0, "angle_from_the_leaving_atom": 123}, {"atoms": "Si2–O3", "group": "OH₂", "length_ang": 1.909, "bond_order": 0.39, "charge": -0.71, "hydrogen_bonds_accepted": 0, "angle_from_the_leaving_atom": 89}, {"atoms": "Si2–O4", "group": "OH", "length_ang": 1.65, "bond_order": 0.75, "charge": -0.92, "hydrogen_bonds_accepted": 0, "angle_from_the_leaving_atom": 122}, {"atoms": "Si2–O7", "group": "O(O)", "length_ang": 1.904, "bond_order": 0.42, "charge": -0.44, "hydrogen_bonds_accepted": 1, "angle_from_the_leaving_atom": 86}], "other_changing_bonds": [{"atoms": "O3–H13", "length_ang": 1.033, "bond_order": 0.64}, {"atoms": "O7–H19", "length_ang": 1.224, "bond_order": 0.4}, {"atoms": "O9–H13", "length_ang": 1.521, "bond_order": 0.19}, {"atoms": "O10–H19", "length_ang": 1.192, "bond_order": 0.43}], "other_imaginary_modes_counted_as_real_per_cm": ["22i"]}, {"point": "intermediate 1", "what": "an adduct", "molecules": "GeSiH₈O₅ + Cl⁻ + H₃O⁺ + 2 H₂O", "free_energy_at_25_C_kJ_per_mol": {"ωB97M-V": 51.7, "PBE0-D3(BJ)": 53.6, "r²SCAN-D4": 46.6, "LC-ωPBE-D3(BJ)": 54.0, "ωB97M-V in C-PCM": 50.9}, "energy_without_thermal_terms_by_ωB97M-V_kJ_per_mol": -11.9, "centre": "Si2", "centre's_charge": 1.53, "centre's_neighbours": [{"atoms": "Si2–Ge5", "group": "GeH₃, which leaves", "length_ang": 2.402, "bond_order": 0.87, "charge": 0.14}, {"atoms": "Si2–O1", "group": "OH", "length_ang": 1.683, "bond_order": 0.67, "charge": -0.86, "hydrogen_bonds_accepted": 1, "angle_from_the_leaving_atom": 121}, {"atoms": "Si2–O3", "group": "OH₂", "length_ang": 2.023, "bond_order": 0.32, "charge": -0.71, "hydrogen_bonds_accepted": 0, "angle_from_the_leaving_atom": 90}, {"atoms": "Si2–O4", "group": "OH", "length_ang": 1.658, "bond_order": 0.75, "charge": -0.9, "hydrogen_bonds_accepted": 0, "angle_from_the_leaving_atom": 122}, {"atoms": "Si2–O7", "group": "O(O)", "length_ang": 1.762, "bond_order": 0.57, "charge": -0.54, "hydrogen_bonds_accepted": 1, "angle_from_the_leaving_atom": 88}]}, {"point": "saddle 2", "what": "Between the two ends of its descents, Ge5–O6 forms, Si2–Ge5 breaks, O6–O7 breaks and H13 moves from O3 to O7.", "unstable_mode_per_cm": "473i", "that_mode_mostly_changes": ["O6–O7", "Ge5–O6"], "free_energy_at_25_C_kJ_per_mol": {"ωB97M-V": 94.3, "PBE0-D3(BJ)": 75.3, "r²SCAN-D4": 42.1, "LC-ωPBE-D3(BJ)": 112.2, "ωB97M-V in C-PCM": 87.4}, "energy_without_thermal_terms_by_ωB97M-V_kJ_per_mol": 33.7, "centre": "Si2", "centre's_charge": 1.64, "centre's_neighbours": [{"atoms": "Si2–Ge5", "group": "GeH₃, which leaves", "length_ang": 2.51, "bond_order": 0.64, "charge": 0.15}, {"atoms": "Si2–O1", "group": "OH", "length_ang": 1.664, "bond_order": 0.71, "charge": -0.89, "hydrogen_bonds_accepted": 1, "angle_from_the_leaving_atom": 94}, {"atoms": "Si2–O3", "group": "OH₂", "length_ang": 1.843, "bond_order": 0.44, "charge": -0.7, "hydrogen_bonds_accepted": 0, "angle_from_the_leaving_atom": 164}, {"atoms": "Si2–O4", "group": "OH", "length_ang": 1.671, "bond_order": 0.69, "charge": -0.87, "hydrogen_bonds_accepted": 1, "angle_from_the_leaving_atom": 99}, {"atoms": "Si2–O6", "group": "O(O)", "length_ang": 1.68, "bond_order": 0.72, "charge": -0.57, "hydrogen_bonds_accepted": 0, "angle_from_the_leaving_atom": 74}], "other_changing_bonds": [{"atoms": "Ge5–O6", "length_ang": 2.606, "bond_order": 0.16}, {"atoms": "O6–O7", "length_ang": 1.662, "bond_order": 0.77}]}, {"point": "the products' complex", "molecules": "GeSiH₆O₄ + Cl⁻ + H₃O⁺ + 3 H₂O", "free_energy_at_25_C_kJ_per_mol": {"ωB97M-V": -471.2, "PBE0-D3(BJ)": -457.4, "r²SCAN-D4": -466.7, "LC-ωPBE-D3(BJ)": -466.4, "ωB97M-V in C-PCM": -465.8}, "energy_without_thermal_terms_by_ωB97M-V_kJ_per_mol": -536.5, "centre": "Si2", "centre's_charge": 1.93, "centre's_neighbours": [{"atoms": "Si2–Ge5", "group": "GeH₃(O), which leaves", "length_ang": 3.172, "bond_order": 0, "charge": 0.83}, {"atoms": "Si2–O1", "group": "O(Ge)", "length_ang": 1.637, "bond_order": 0.73, "charge": -0.97, "hydrogen_bonds_accepted": 1}, {"atoms": "Si2–O3", "group": "OH", "length_ang": 1.631, "bond_order": 0.77, "charge": -0.93, "hydrogen_bonds_accepted": 0}, {"atoms": "Si2–O4", "group": "OH", "length_ang": 1.638, "bond_order": 0.74, "charge": -0.92, "hydrogen_bonds_accepted": 0}, {"atoms": "Si2–O7", "group": "OH", "length_ang": 1.632, "bond_order": 0.76, "charge": -0.93, "hydrogen_bonds_accepted": 0}]}], "barrier": {"at_25_C_kJ_per_mol": {"ωB97M-V": 94.3, "PBE0-D3(BJ)": 75.3, "r²SCAN-D4": 50.9, "LC-ωPBE-D3(BJ)": 112.2, "ωB97M-V in C-PCM": 87.4}, "range_over_the_methods_kJ_per_mol": 61.3, "that_range_as_percent_of_ωB97M-V's_barrier": 65, "by_ωB97M-V_it_runs": "from the separate reactants to saddle 2", "its_parts_by_ωB97M-V_kJ_per_mol": {"energy_in_a_vacuum": -19.1, "the_continuum": 52.7, "zero_point_energy": 3.9, "thermal_enthalpy": -2.7, "minus_T_times_entropy": 59.4}, "the_same_rise_by_the_structures'_B3LYP-D4_kJ_per_mol": 73.0}, "rates": [{"celsius": 25, "barrier_by_ωB97M-V_kJ_per_mol": 94.3, "log10_of_the_rate_per_second_with_1_mol_per_L_of_etchant_with_its_parts_together": {"ωB97M-V": -3.7, "PBE0-D3(BJ)": -0.4, "r²SCAN-D4": 3.9, "LC-ωPBE-D3(BJ)": -6.9, "ωB97M-V in C-PCM": -2.5}}, {"celsius": 80, "barrier_by_ωB97M-V_kJ_per_mol": 105.7, "log10_of_the_rate_per_second_with_1_mol_per_L_of_etchant_with_its_parts_together": {"ωB97M-V": -2.8, "PBE0-D3(BJ)": 0.0, "r²SCAN-D4": 3.8, "LC-ωPBE-D3(BJ)": -5.4, "ωB97M-V in C-PCM": -1.7}}], "net_reaction": {"about": "That bond's reaction with the neutral reagent, between separate molecules in the continuum with no explicit water, each at 1 mol/L but for water, which is pure. The path's own products may differ from these, as by taking up water. Against eight measured equilibria, ωB97M-V's net reactions are 28 kJ/mol (109%) too favourable for the four in which HF replaces a borate's OH, and 6 (47%) off on average for the rest.", "smiles": "OO + O[Si](O)(O)[GeH3] >> O + O[Si](O)(O)[O][GeH3]", "free_energy_at_25_C_kJ_per_mol": {"ωB97M-V": -469.8, "PBE0-D3(BJ)": -448.8, "r²SCAN-D4": -460.3, "LC-ωPBE-D3(BJ)": -463.4, "CCSD(T)": -477.1, "ωB97M-V in C-PCM": -467.1}, "energy_without_thermal_terms_by_ωB97M-V_kJ_per_mol": -487.4}, "other_saddles_or_held_points": {"about": "These are the structures' own B3LYP-D4 energies, with no thermal terms, above the reactants' complex. None is on the paths above.", "list": [{"between": ["intermediate 1", "an adduct"], "is_a_saddle": true, "energy_kJ_per_mol": 61.0, "changing_bonds_ang": ["O–H 1.14", "O–H 1.28"]}, {"between": ["the products' complex", "an adduct"], "is_a_saddle": true, "energy_kJ_per_mol": 87.7, "changing_bonds_ang": ["O–H 1.54", "Si–Ge 2.49", "Ge–O 2.56", "O–O 1.68", "O–H 1.38", "O–H 1.03", "O–H 1.09"]}]}, "starts_in_the_search": 8739, "series": ["Si–GeH₃, with OH or GeH₃ on the centre, in which what changes is the number of GeH₃ groups on the centre", "Si–GeH₃, with H or OH on the centre, in which what changes is the number of OH groups on the centre", "Si–GeH₃, with OH or F on the centre, in which what changes is the number of F groups on the centre", "M(OH)₃–M′H₃, in which what changes is the elements M and M′", "Si(OH)₃–GeH₃ with each etchant"], "structures_ang": {"the separate cluster": ["O -0.523 -1.989 -0.038", "Si 0.410 -0.636 0.072", "O 1.190 -0.722 1.519", "O 1.567 -0.769 -1.092", "Ge -0.868 1.366 -0.151", "H -1.134 -2.079 -0.785", "H 0.675 -0.618 2.335", "H 2.160 -0.019 -1.254", "H -1.792 1.560 1.068", "H -1.745 1.314 -1.419", "H 0.060 2.593 -0.255"], "the reactants' complex": ["O -2.343 0.526 -0.710", "Si -1.556 0.762 0.713", "O -0.716 2.173 0.774", "O -0.473 -0.502 0.842", "Ge -3.161 0.766 2.464", "O 2.092 -0.064 1.652", "O 2.937 0.139 0.511", "Cl 1.554 2.127 -1.343", "O -0.410 0.135 -2.714", "O 2.634 -2.157 -0.994", "O 0.122 -1.926 -1.249", "H -1.796 0.403 -1.520", "H 0.029 2.271 0.129", "H 0.420 -0.307 1.222", "H -3.948 -0.560 2.474", "H -2.462 0.924 3.828", "H -4.163 1.924 2.295", "H 2.328 0.672 2.247", "H 2.432 0.791 -0.061", "H -0.479 0.173 -3.681", "H 2.845 -1.386 -0.414", "H 0.264 0.809 -2.448", "H 2.894 -2.945 -0.491", "H 1.149 -2.070 -1.171", "H -0.156 -1.455 -0.391", "H -0.038 -1.222 -1.964"], "saddle 1": ["O -2.380 -1.204 1.247", "Si -1.091 -0.511 0.474", "O -2.361 0.148 -0.790", "O -0.383 -1.451 -0.683", "Ge -0.379 1.742 0.897", "O 0.001 -2.382 2.290", "O 0.105 -0.997 1.873", "Cl 2.720 -1.492 -1.221", "O -1.214 0.956 -2.922", "O 2.494 -0.710 1.665", "O 1.433 1.174 -2.363", "H -2.153 -1.800 1.978", "H -1.939 0.493 -1.668", "H 0.593 -1.557 -0.713", "H 1.136 1.845 1.166", "H -1.111 2.278 2.148", "H -0.718 2.674 -0.283", "H -0.068 -2.289 3.259", "H 1.312 -0.816 1.778", "H -3.074 -0.470 -1.028", "H -1.502 1.841 -3.193", "H -0.242 1.042 -2.721", "H 2.692 -0.936 0.703", "H 2.723 0.229 1.780", "H 1.843 0.354 -2.001", "H 1.563 1.840 -1.670"], "intermediate 1": ["O -1.439 -0.452 0.555", "Si -0.522 -1.284 -0.584", "O -1.790 -0.485 -1.944", "O -1.150 -2.723 -1.115", "Ge 1.333 -0.235 -1.690", "O 0.002 -2.711 1.658", "O 0.614 -1.889 0.619", "Cl -1.693 2.492 -2.085", "O -0.172 1.330 1.993", "O 1.998 -0.019 2.099", "O 0.086 3.238 0.334", "H -2.311 -0.128 0.281", "H -1.736 -0.859 -2.840", "H -0.758 -3.510 -0.707", "H 2.613 -1.091 -1.580", "H 1.643 1.142 -1.068", "H 1.038 -0.020 -3.189", "H -0.340 -2.045 2.283", "H 1.647 -0.773 1.565", "H -1.759 0.521 -2.042", "H -0.735 0.654 1.495", "H -0.039 2.122 1.333", "H 0.738 0.861 2.114", "H 2.205 -0.389 2.971", "H -0.471 3.004 -0.455", "H 0.998 3.250 -0.001"], "saddle 2": ["O -0.576 -1.056 0.544", "Si 0.341 0.231 1.062", "O -0.942 1.493 0.667", "O 1.333 0.884 -0.113", "Ge 2.011 -1.229 2.238", "O 0.381 0.762 2.656", "O -0.635 2.009 3.073", "Cl -3.196 0.158 -0.780", "O 0.471 1.640 -2.580", "O 0.248 -2.191 -1.844", "O -1.094 -0.309 -2.924", "H -1.471 -0.875 0.176", "H -1.173 1.932 1.546", "H -1.854 -0.162 -2.283", "H 3.221 -0.497 2.862", "H 2.587 -2.194 1.161", "H 1.384 -2.117 3.336", "H -0.470 0.525 -2.824", "H -1.205 1.518 3.693", "H -0.563 -1.117 -2.553", "H 0.038 -1.974 -0.906", "H 0.801 1.466 -1.662", "H -1.776 1.199 0.187", "H -0.090 -3.088 -1.992", "H 2.218 0.500 -0.203", "H 0.009 2.492 -2.538"], "the products' complex": ["O 1.428 0.515 -0.117", "Si 1.654 -0.593 1.066", "O 1.107 -2.033 0.528", "O 3.239 -0.746 1.451", "Ge 1.551 2.348 -0.119", "O -1.629 -2.211 0.331", "O 0.973 -0.114 2.471", "Cl -2.124 -0.076 2.513", "O -1.879 -0.575 -1.670", "O -2.364 1.463 -0.195", "O 0.516 -0.388 -2.504", "H 0.947 -0.049 -1.678", "H 0.135 -2.167 0.418", "H 3.880 -0.872 0.736", "H 0.347 2.863 0.680", "H 1.487 2.704 -1.607", "H 2.893 2.695 0.538", "H -2.117 -3.046 0.411", "H -1.905 -1.644 1.096", "H -0.014 -0.070 2.519", "H -1.830 -1.299 -0.961", "H -2.070 0.288 -1.140", "H -1.659 2.129 -0.236", "H -2.287 1.064 0.709", "H -0.926 -0.488 -2.067", "H 0.647 0.304 -3.171"]}, "run_times": ["search by a learned potential (OrbMol-v2) plus a model of solvation (26 atoms): 740 s on 32 vCPUs (AMD EPYC).", "convergence of saddles, with the descents to their ends, by B3LYP-D4 in C-PCM water, in PySCF, 4 runs (26 atoms): 577 to 1,768 s each on 8 vCPUs (AMD EPYC, Intel Xeon).", "relaxation of the lowest candidates by B3LYP-D4 in C-PCM water, in PySCF, 4 runs (26 atoms): 264 to 841 s each on 8 vCPUs (AMD EPYC, Intel Xeon).", "vibrations by B3LYP-D4 in C-PCM water, in PySCF, 5 runs (26 atoms): 991 to 1,313 s each on 16 vCPUs (AMD EPYC, Intel Xeon).", "def2-TZVPD single points in PySCF, in four functionals in SMD water, and in ωB97M-V also in C-PCM and a vacuum, 12 runs (3 to 26 atoms): 18 to 1,457 s each on 4 vCPUs (AMD EPYC, Intel Xeon).", "search by a learned potential (OrbMol-v2) plus a model of solvation, 3 runs (11 to 15 atoms): 26 to 351 s each on 16 vCPUs (AMD EPYC, Intel Xeon).", "relaxation of the lowest candidates by B3LYP-D4 in C-PCM water, in PySCF, 5 runs (3 to 15 atoms): 17 to 183 s each on 4 vCPUs (AMD EPYC).", "vibrations by B3LYP-D4 in C-PCM water, in PySCF, 5 runs (3 to 15 atoms): 7 to 344 s each on 4 vCPUs (AMD EPYC, Intel Xeon).", "search by a learned potential (OrbMol-v2) plus a model of solvation, 2 runs (3 to 4 atoms): 10 to 60 s each on 4 vCPUs (AMD EPYC)."]}